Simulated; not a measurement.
{"material": "amorphous Al₀.₈Sc₀.₂O₁.₅ on GaN", "family": "amorphous insulators on GaN and silicon carbide", "design": {"channel": "GaN", "host": "Al", "guest": "Sc", "share": 0.2, "nitrogen": 0}, "what": "one cell of amorphous Al₀.₈Sc₀.₂O₁.₅", "formula": "Al40Sc10O75", "method": "Quenched from the melt with the learned potential PET-MAD, which also gave the vibrations, and relaxed with its cell in r²SCAN (our DFT code). The gap with vibrations is from one snapshot, so its difference from the gap at rest is noisy. A gap is at Γ. It passes over one filled level for every 20 anions, and up to as many empty ones that are spread over fewer than ten atoms. The number of empty levels that are passed over is 1 in r²SCAN, 0 in HSE06, and in dielectric-dependent PBE0 0 at rest and 0 in the snapshot. So those four gaps may not all end on the same level. With no empty level passed over in each, and the same filled ones, the gaps would be 4.29, 5.57, 7.07 and 6.66 eV. Our DFT code is version 0.2.0, and VASP is version 6.6.1, in our patched build r10. PET-MAD gives forces in two ways, as the gradient of its energy and by a quicker direct prediction, which needn't agree with it. This cell was quenched with the gradient, and the glasses in the method's own check against measurements with the direct forces. The optical permittivity is from r²SCAN in VASP.", "check_against_measurements": {"summary": "Barriers for holes were compared with 18 photoemission values from three groups, mostly of simple oxides on GaN. A change of insulator within one group's values was 0.63 eV off, against 1.03 eV for predicting no change, but among the metal oxides alone it was hardly better than predicting no change. Barriers for electrons failed the same check (1.6 eV off, no better than no change), and oxynitrides, the interface's own dipole and the other properties are unchecked.", "properties": {"barrier for holes": {"bar": "missed, with an error in a change of 0.63 eV, where 0.5 was allowed and predicting no change gives 1.03", "least_change_taken_as_resolved": "0.65 eV"}}, "failed": {"barrier for electrons": "an error in a change of 1.63 eV, against a bar of 0.50 and 1.60 for predicting no change"}}, "known_limit": "Against 12 measured cases on GaN and SiC, ten of this method's conduction edges were within about 0.8 eV, as often high as low. MgO's was about 3 eV too low, and that of an oxide of Al and Ti 1.5 eV too high. So a change in the barrier for electrons between insulators was no better than predicting none.", "caveats": ["By our own rule, a cell is partly crystallised if its cations' strongest Bragg peak is over half a perfect crystal's. Glassy ones have 0.15 to 0.4 of it, and some lie between.", "The hybrid's gaps of these glasses can miss those of real films by about 2 eV either way. Silica's is 9.9 eV against a measured 8.9 (Afanas'ev and Stesmans, 2000), and MgO's barriers on GaN are 2.3 eV for holes and 0.1 for electrons, against a measured 1.2 and 2.8 (Supardan and colleagues, 2019)."], "quench_ps": 13.8, "partly_crystallised": false, "density_g_cm3": 3.215, "optical_permittivity_zz": 3.079, "gap_ev": {"r2scan": 4.65, "hse06": 5.565, "dielectric_dependent_pbe0": 7.073, "dielectric_dependent_pbe0_with_vibrations": 6.665}, "cations": {"Al": {"anions_around": 4.575, "median_bond_angstrom": 1.809}, "Sc": {"anions_around": 6.0, "median_bond_angstrom": 2.133}}, "largest_force_left_ev_angstrom": 0.06, "structure_from_learned_potential": {"lattice_angstrom": [[11.232, 0.0, 0.0], [0.0, 11.232, 0.0], [0.0, 0.0, 11.232]], "sites_fractional": [["O", 0.4565, 0.4784, 0.3206], ["O", 0.8482, 0.6055, 0.3999], ["O", 0.2701, 0.4008, 0.4119], ["O", 0.5609, 0.3944, 0.8495], ["Al", 0.5649, 0.6262, 0.6039], ["O", 0.3118, 0.3462, 0.1821], ["Al", 0.0862, 0.4179, 0.6223], ["O", 0.0727, 0.5098, 0.4849], ["Al", 0.0628, 0.7488, 0.8815], ["O", 0.0972, 0.3256, 0.77], ["O", 0.961, 0.4058, 0.2945], ["O", 0.574, 0.7713, 0.6726], ["Al", 0.3286, 0.7882, 0.3008], ["O", 0.905, 0.8132, 0.2109], ["Al", 0.9768, 0.8701, 0.0803], ["O", 0.9021, 0.1905, 0.1888], ["Al", 0.6958, 0.3188, 0.4907], ["Al", 0.2171, 0.395, 0.0685], ["Al", 0.2606, 0.3478, 0.7855], ["Al", 0.2336, 0.8676, 0.5546], ["Sc", 0.4815, 0.8578, 0.0902], ["Sc", 0.3574, 0.1713, 0.193], ["Al", 0.9127, 0.7399, 0.3478], ["Al", 0.9289, 0.4702, 0.4258], ["O", 0.5274, 0.3248, 0.5124], ["Al", 0.2017, 0.09, 0.9], ["Sc", 0.026, 0.1306, 0.6352], ["O", 0.0634, 0.6784, 0.3051], ["Al", 0.2057, 0.2517, 0.4102], ["O", 0.898, 0.4206, 0.032], ["O", 0.1125, 0.2675, 0.5422], ["Al", 0.8154, 0.1266, 0.3351], ["O", 0.6035, 0.6656, 0.4555], ["O", 0.9841, 0.8888, 0.9188], ["Sc", 0.3004, 0.6254, 0.691], ["O", 0.9761, 0.8328, 0.4549], ["Al", 0.5474, 0.7351, 0.8565], ["Al", 0.5562, 0.3828, 0.6911], ["O", 0.896, 0.1898, 0.75], ["O", 0.46, 0.6181, 0.7912], ["O", 0.8956, 0.9753, 0.6909], ["O", 0.6905, 0.2937, 0.6575], ["Al", 0.3112, 0.8474, 0.8344], ["Al", 0.6511, 0.6492, 0.0816], ["O", 0.7163, 0.0429, 0.2412], ["O", 0.1105, 0.9693, 0.5667], ["O", 0.8278, 0.4083, 0.8243], ["O", 0.0629, 0.7351, 0.0472], ["O", 0.2885, 0.417, 0.9293], ["O", 0.6518, 0.9773, 0.6716], ["O", 0.0414, 0.7662, 0.7122], ["Al", 0.0741, 0.1498, 0.1413], ["Sc", 0.5047, 0.1341, 0.4466], ["O", 0.7344, 0.8194, 0.3475], ["O", 0.4522, 0.0859, 0.6249], ["O", 0.7141, 0.5958, 0.9547], ["O", 0.6636, 0.5728, 0.2119], ["O", 0.3434, 0.8743, 0.6742], ["O", 0.086, 0.3102, 0.0874], ["Sc", 0.718, 0.1276, 0.7401], ["O", 0.22, 0.4758, 0.6862], ["Al", 0.9694, 0.8637, 0.6093], ["Al", 0.8288, 0.1214, 0.0513], ["Sc", 0.5764, 0.3911, 0.2307], ["O", 0.6794, 0.8039, 0.1023], ["Al", 0.9484, 0.3512, 0.1585], ["O", 0.0782, 0.973, 0.1604], ["O", 0.969, 0.14, 0.9796], ["Al", 0.7219, 0.843, 0.707], ["O", 0.6605, 0.5095, 0.6495], ["O", 0.3707, 0.9869, 0.1641], ["O", 0.2395, 0.9409, 0.9369], ["O", 0.4706, 0.1887, 0.0544], ["O", 0.2834, 0.6356, 0.3365], ["O", 0.5084, 0.6748, 0.0146], ["O", 0.2082, 0.5347, 0.1449], ["Sc", 0.4592, 0.5059, 0.9405], ["O", 0.1401, 0.1615, 0.2917], ["Al", 0.3049, 0.4824, 0.2722], ["Al", 0.5023, 0.932, 0.6271], ["Al", 0.5851, 0.8105, 0.389], ["Al", 0.153, 0.6328, 0.4299], ["O", 0.2967, 0.1853, 0.8255], ["O", 0.2511, 0.8852, 0.398], ["O", 0.8371, 0.9618, 0.0788], ["Al", 0.803, 0.4213, 0.6709], ["Al", 0.7637, 0.8894, 0.2105], ["O", 0.5659, 0.1711, 0.8312], ["Al", 0.4185, 0.4316, 0.4683], ["O", 0.4299, 0.5489, 0.5728], ["O", 0.6905, 0.8161, 0.8603], ["Al", 0.4326, 0.177, 0.7481], ["O", 0.9459, 0.5075, 0.6614], ["O", 0.7817, 0.0436, 0.8924], ["O", 0.4028, 0.3277, 0.7027], ["Al", 0.2314, 0.9514, 0.0999], ["Al", 0.57, 0.2754, 0.9627], ["O", 0.7059, 0.1748, 0.4361], ["Al", 0.8437, 0.5244, 0.9299], ["O", 0.9474, 0.6304, 0.868], ["O", 0.6888, 0.4218, 0.3719], ["Sc", 0.9615, 0.3006, 0.8792], ["O", 0.342, 0.1707, 0.3971], ["O", 0.5205, 0.9277, 0.4702], ["Sc", 0.0741, 0.9804, 0.3741], ["O", 0.6992, 0.213, 0.0529], ["Al", 0.6976, 0.5781, 0.3617], ["O", 0.4818, 0.7944, 0.27], ["O", 0.2087, 0.1207, 0.057], ["O", 0.4527, 0.8553, 0.8935], ["Al", 0.5954, 0.1198, 0.1391], ["O", 0.9379, 0.0771, 0.4161], ["O", 0.0902, 0.0702, 0.7934], ["Al", 0.9415, 0.026, 0.8433], ["Al", 0.1452, 0.6774, 0.166], ["O", 0.5339, 0.1988, 0.2666], ["O", 0.2116, 0.7105, 0.5543], ["O", 0.2563, 0.7954, 0.1585], ["Al", 0.7135, 0.9201, 0.9757], ["O", 0.8294, 0.7501, 0.6448], ["O", 0.2221, 0.7194, 0.8399], ["O", 0.544, 0.4103, 0.0624], ["O", 0.592, 0.9906, 0.0477], ["O", 0.8477, 0.3728, 0.5233], ["Al", 0.9333, 0.6524, 0.7125]]}, "structure_after_r2scan": {"lattice_angstrom": [[11.326, -0.006, 0.125], [-0.006, 11.216, 0.095], [0.125, 0.095, 11.098]], "sites_fractional": [["O", 0.4585, 0.4725, 0.3175], ["O", 0.8494, 0.6073, 0.3992], ["O", 0.2707, 0.403, 0.4147], ["O", 0.557, 0.3996, 0.8488], ["Al", 0.5665, 0.6302, 0.6067], ["O", 0.3068, 0.3412, 0.1852], ["Al", 0.0842, 0.4174, 0.6281], ["O", 0.0718, 0.5108, 0.4885], ["Al", 0.0628, 0.7433, 0.8797], ["O", 0.095, 0.3326, 0.7794], ["O", 0.9713, 0.4162, 0.2944], ["O", 0.5764, 0.7771, 0.672], ["Al", 0.3275, 0.7887, 0.2969], ["O", 0.8995, 0.8022, 0.2093], ["Al", 0.9772, 0.8642, 0.0798], ["O", 0.9119, 0.1951, 0.2028], ["Al", 0.6955, 0.3172, 0.4909], ["Al", 0.2196, 0.3935, 0.0674], ["Al", 0.2587, 0.3485, 0.7856], ["Al", 0.2352, 0.8654, 0.5534], ["Sc", 0.4812, 0.8607, 0.0863], ["Sc", 0.3582, 0.1684, 0.1977], ["Al", 0.9291, 0.7328, 0.3451], ["Al", 0.9304, 0.4715, 0.4293], ["O", 0.5272, 0.3216, 0.508], ["Al", 0.191, 0.089, 0.8938], ["Sc", 0.0117, 0.1272, 0.6207], ["O", 0.0736, 0.6759, 0.3041], ["Al", 0.205, 0.2541, 0.4121], ["O", 0.8962, 0.4149, 0.0347], ["O", 0.1086, 0.2687, 0.5444], ["Al", 0.8229, 0.1266, 0.3456], ["O", 0.6021, 0.6684, 0.4534], ["O", 0.9859, 0.8839, 0.9165], ["Sc", 0.3017, 0.6242, 0.6912], ["O", 0.9781, 0.8336, 0.4497], ["Al", 0.5487, 0.7431, 0.8474], ["Al", 0.5523, 0.3887, 0.6895], ["O", 0.8897, 0.1911, 0.738], ["O", 0.462, 0.623, 0.788], ["O", 0.8892, 0.9615, 0.6924], ["O", 0.6839, 0.297, 0.6576], ["Al", 0.3103, 0.846, 0.8336], ["Al", 0.6506, 0.6518, 0.0789], ["O", 0.738, 0.0562, 0.2291], ["O", 0.1099, 0.9635, 0.5679], ["O", 0.8202, 0.4024, 0.8278], ["O", 0.0645, 0.7304, 0.047], ["O", 0.292, 0.4184, 0.9272], ["O", 0.6532, 0.9828, 0.6651], ["O", 0.0422, 0.7577, 0.7097], ["Al", 0.0743, 0.1509, 0.1427], ["Sc", 0.5009, 0.1348, 0.4514], ["O", 0.723, 0.8408, 0.351], ["O", 0.4515, 0.0845, 0.6326], ["O", 0.7153, 0.5939, 0.9542], ["O", 0.6648, 0.575, 0.2118], ["O", 0.3425, 0.8704, 0.672], ["O", 0.0888, 0.3102, 0.0883], ["Sc", 0.7113, 0.1306, 0.7417], ["O", 0.2207, 0.475, 0.6819], ["Al", 0.9721, 0.8572, 0.6071], ["Al", 0.8268, 0.1199, 0.0803], ["Sc", 0.5851, 0.3921, 0.2307], ["O", 0.6789, 0.8048, 0.1014], ["Al", 0.9546, 0.3544, 0.1619], ["O", 0.0757, 0.9679, 0.1646], ["O", 0.9595, 0.1382, 0.9878], ["Al", 0.7374, 0.8569, 0.7046], ["O", 0.6619, 0.5123, 0.648], ["O", 0.3665, 0.9874, 0.1589], ["O", 0.2334, 0.9404, 0.9313], ["O", 0.4717, 0.1934, 0.057], ["O", 0.2897, 0.6337, 0.333], ["O", 0.51, 0.6797, 0.0122], ["O", 0.218, 0.5347, 0.1401], ["Sc", 0.4583, 0.5119, 0.942], ["O", 0.1417, 0.1575, 0.2947], ["Al", 0.3099, 0.4798, 0.2695], ["Al", 0.5045, 0.9314, 0.63], ["Al", 0.5781, 0.8151, 0.3887], ["Al", 0.1612, 0.6256, 0.4297], ["O", 0.2898, 0.186, 0.8237], ["O", 0.2486, 0.8858, 0.3939], ["O", 0.8401, 0.9556, 0.0741], ["Al", 0.7992, 0.4189, 0.6722], ["Al", 0.7645, 0.8883, 0.2091], ["O", 0.5614, 0.1747, 0.8354], ["Al", 0.4191, 0.4293, 0.4691], ["O", 0.4363, 0.5441, 0.5755], ["O", 0.6909, 0.8198, 0.8573], ["Al", 0.4299, 0.1785, 0.7529], ["O", 0.9417, 0.5033, 0.6631], ["O", 0.779, 0.0395, 0.8848], ["O", 0.4027, 0.3287, 0.7021], ["Al", 0.229, 0.9523, 0.096], ["Al", 0.5698, 0.2822, 0.9629], ["O", 0.7068, 0.1727, 0.4386], ["Al", 0.8416, 0.5182, 0.9321], ["O", 0.9476, 0.6243, 0.8706], ["O", 0.6921, 0.424, 0.3727], ["Sc", 0.9533, 0.2924, 0.8778], ["O", 0.3389, 0.1719, 0.4015], ["O", 0.5098, 0.9299, 0.4705], ["Sc", 0.0805, 0.9823, 0.3745], ["O", 0.7013, 0.2179, 0.0542], ["Al", 0.6995, 0.5811, 0.3625], ["O", 0.4792, 0.7973, 0.2679], ["O", 0.203, 0.1172, 0.0533], ["O", 0.4512, 0.8602, 0.889], ["Al", 0.5947, 0.124, 0.1368], ["O", 0.9422, 0.0805, 0.4341], ["O", 0.078, 0.0755, 0.7908], ["Al", 0.9358, 0.0207, 0.8448], ["Al", 0.1524, 0.675, 0.161], ["O", 0.5335, 0.1901, 0.2697], ["O", 0.2172, 0.7076, 0.551], ["O", 0.2585, 0.7952, 0.1529], ["Al", 0.7153, 0.9203, 0.9747], ["O", 0.8308, 0.7466, 0.6434], ["O", 0.2223, 0.7169, 0.8403], ["O", 0.5416, 0.4154, 0.0646], ["O", 0.5951, 0.9932, 0.0516], ["O", 0.8466, 0.37, 0.5228], ["Al", 0.9299, 0.6481, 0.714]]}, "run_times": ["r²SCAN and HSE06 on the channel's crystal in our DFT code (4 atoms): 11 s on 16 vCPUs (Intel Xeon).", "melt and quench of the insulator on the channel with PET-MAD, 10 runs (302 atoms): 1,037 to 1,952 s each on 16 vCPUs (AMD EPYC, Intel Xeon).", "r²SCAN relaxation of the stack in our DFT code, 10 runs (392 atoms): 285 to 1,495 s each on 16 vCPUs (AMD EPYC, Intel Xeon).", "melt, quench and vibrations of the glass with PET-MAD, on its energy's gradient, 6 runs (125 atoms): 2,497 to 2,616 s each on 4 vCPUs (Intel Xeon).", "r²SCAN relaxation of the glass in our DFT code, 6 runs (125 atoms): 159 to 371 s each on 16 vCPUs (Intel Xeon).", "levels of the glass in our DFT code, once with HSE06 and twice with dielectric-dependent PBE0, 6 runs (125 atoms): 276 to 1,041 s each on 16 vCPUs (Intel Xeon)."]}